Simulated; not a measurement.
{"what": "The least recoil energy that knocks F off a surface, as in sputtering and in the ion step of plasma atomic layer etching", "surface": "bare Si(100), with buckled dimers (p(2×2)), then modified (added HF: 2 in the cell, or 1.7 per nm²)", "kick": "It's given to the F atom, along the outward normal.", "series": "Other records change the material, its ending, the modifier, its coverage, the kicked atoms or the angle.", "method": "Born–Oppenheimer molecular dynamics in plane-wave PAW DFT, with r²SCAN in VASP, a cutoff of 400 eV and no dipole correction. It has a shifted 2×2 mesh, Gaussian smearing of 0.08 eV, whose free energy it follows, and the PAW files F, H and Si.", "search": "The kicked atoms are given one common velocity, and the rest start still, at 0 K. Velocity Verlet moves them on VASP's forces, with no thermostat and a time step that keeps each move under about 0.1 Å. As bonds stretch, the electrons are solved again from spin-polarised starts, and a lower state is taken. A trial near the threshold then goes back to about where that state became the lower. The energy that it still gains is added to the outward motion of the kicked atoms and their ligands. A trial ends once the leading atom has turned back, or has come clear, with whatever it carries, by 2.5 Å more than the covalent radii's sum and at least 4 Å, or by 0.8 Å less once it's over the whole slab and pulled by under 0.2 eV/Å. One that does neither in 1.6 ps or 700 steps, or that nears the slab's next image, counts as not leaving. One that is clear counts as leaving if it has energy to spare. That is its kinetic energy along the normal, less the binding that remains and the numerical drift of the total energy, of which a hot molecule, or one with atoms that weren't kicked, is charged only its rise's share. The binding comes from the slab and the fragment calculated apart, each neutral and as it stands. Kicks are tried until one that takes it off and one that doesn't lie within 6%. That assumes that a stronger kick never does less, which can fail where the atom runs into others or can take them with it. Where that seemed likely, a weaker kick was tried too.", "limits": "This is one site and one direction, and counts only the first flight. What leaves is taken to be neutral, and the electrons stay in their lowest state that was found. Their total spin is free to change, which a real flight may be too quick for, and would then cost more. There are no vibrations, which would spread the threshold, and no spin–orbit coupling, which would lower it for a heavy open-shell atom. It isn't the ion energy at which sputtering begins, since an ion passes on only part of its energy, and that has to be turned outwards.", "check_against_measurements": "Three thresholds in r²SCAN were checked against electron-beam damage. A threshold's largest part is the energy to free an atom, which was checked by 24 elements' cohesive energies, without zero-point or spin–orbit terms. In r²SCAN those are a mean of 0.36 eV (6%) off, and the differences between elements 0.51 eV (25%), of which 94% have the right sign. The three thresholds meet the marks that were set beforehand, but those differences miss theirs, of 20%, so a comparison between elemental solids is rough. Its bonds to other elements weren't checked.", "slab": "F₂H₁₈Si₅₆, over 118 Å². The slab was cut from the bulk crystal, with 7 atomic layers and an H-capped back. The lowest 2 layers and their H are held. Of the surface before its modification: The p(2×2) buckling stands in for the real face's closely related c(4×2). The modified layer is the lowest, in r²SCAN+rVV10 in our DFT code, of those that learned potentials proposed after 4,654 trial structures. A plasma leaves a layer that is less ordered, and often thicker. Its lattice is r²SCAN+rVV10's, from our DFT code. Its free atoms were relaxed in r²SCAN in VASP, to a largest force of 0.03 eV/Å.", "threshold_in_r²SCAN": {"eV": 6.71, "between_eV": [6.469, 6.825], "found": "where the spare energy vanishes, by interpolation", "the_F_leaves_just_above_it_as": "F", "ratio_to_the_frozen_removal_energy": 1.16}, "the_kicked_atoms": {"about": "In r²SCAN, before the kick. Bonds are judged by distance, up to 1.25 times the covalent radii's sum, but none is counted between a compound's cations, and only one for an H on a non-metal. Bader's charges scatter by about 0.1 e between like atoms, and divide a bond between the host's own atoms unreliably.", "kicked_mass_Da": 19.0, "depth_of_the_F_under_the_highest_atom_Å": 0.0, "bonds_to_the_rest_Å": {"F–Si": [1.62]}, "Bader_charges_e": {"the_kicked_F": -0.86, "mean_of_the_atoms_that_hold_it": {"Si": 0.82}}, "the_slab's_gap_on_these_k_points_eV": 0.79}, "frozen_removal_energy": {"about": "The energy to take the kicked atoms far away with every atom frozen, theirs and the slab's, as single points on the r²SCAN structure. The slab and the free atoms are each neutral, and each the lowest that a few starting spins led to. The other methods start from r²SCAN's electronic states, and only rVV10 has long-range dispersion. Nothing relaxes, so it's more than a desorption energy.", "eV": {"r²SCAN": 5.8, "r²SCAN+rVV10": 5.83, "PBEsol": 6.16, "RPBE": 5.58, "HSE06": 5.7}, "the_methods": "agree that it costs energy", "spread_eV": 0.59, "spread_%_of_r²SCAN's": 10.1, "moments_in_r²SCAN_μB": {"free F": 1, "the slab that is left": 1.0}}, "trials_in_r²SCAN": [{"kick_eV": 6.469, "outcome": "F comes clear, but would fall back", "after_fs": 77, "steps_calculated": 57, "highest_rise_Å": 2.97, "kinetic_energy_along_the_normal_eV": 0.42, "binding_that_remains_eV": 0.71, "spare_eV": -0.33, "gained_by_changes_of_spin_state_eV": 0.03, "drift_of_the_total_energy_%_of_the_kick": 0.7}, {"kick_eV": 6.825, "outcome": "F leaves", "after_fs": 64, "steps_calculated": 47, "highest_rise_Å": 2.97, "kinetic_energy_along_the_normal_eV": 0.89, "binding_that_remains_eV": 0.69, "spare_eV": 0.16, "gained_by_changes_of_spin_state_eV": 0.03, "drift_of_the_total_energy_%_of_the_kick": 0.6}, {"kick_eV": 8.42, "outcome": "F leaves", "after_fs": 46, "steps_calculated": 35, "highest_rise_Å": 3.01, "kinetic_energy_along_the_normal_eV": 2.74, "binding_that_remains_eV": 0.64, "spare_eV": 2.05, "gained_by_changes_of_spin_state_eV": 0.05, "drift_of_the_total_energy_%_of_the_kick": 0.6}], "the_slowest_flight_that_left": {"about": "In r²SCAN, after the kick of 6.825 eV. The rise, the kinetic energy and the pull are along the normal, for the centre of mass of the kicked atoms with any ligands that hung on them, less any that have broken away. Their moment is that within the PAW spheres, which hold only part of it.", "columns": ["fs", "rise_Å", "kinetic_energy_eV", "the_cell's_potential_energy_eV", "pull_back_eV_per_Å", "moment_μB"], "rows": [[6.76, 0.53, 5.24, 1.56, 3.88, 0.0], [14.83, 1.06, 3.39, 3.21, 2.98, 0.0], [23.83, 1.54, 2.16, 4.3, 2.18, 0.0], [35.83, 2.04, 1.39, 5.12, 1.09, 0.44], [49.33, 2.51, 1.05, 5.53, 0.55, 0.49]], "hardest_pull_eV_per_Å": 3.89, "at_a_rise_of_Å": 0.45, "as_F_comes_clear": {"angle_from_the_normal_deg": 17, "kinetic_energy_of_its_sideways_motion_eV": 0.08, "kinetic_energy_of_the_slab_eV": 0.3, "largest_move_of_an_atom_of_the_slab_Å": 0.5}}, "least_energy_of_a_particle_that_could_give_the_kick": {"about": "By the kinematics of one elastic head-on collision, from the r²SCAN threshold. They hold only for one direct hit from behind the atom, as by an electron that has crossed a thin foil, and aren't thresholds for a plasma's ions.", "an_ion_eV": {"He": 11.7, "Ne": 6.72, "Ar": 7.68, "Kr": 11.1, "Xe": 15.2}, "an_electron_keV": 55.1}, "tests_of_the_method": {"The frozen removal energy in r²SCAN on a Γ-centred 3×3 mesh": {"eV": 5.8, "difference_eV": 0.0, "difference_%": 0.0}}, "structure": {"about": "In Å, with atoms counted from 0.", "cell": [[10.872, 0.0, 0.0], [0.0, 10.872, 0.0], [0.0, 0.0, 24.4]], "symbols": ["Si", "Si", "Si", "Si", "Si", "Si", "Si", "Si", "Si", "Si", "Si", "Si", "Si", "Si", "Si", "Si", "H", "H", "H", "H", "H", "H", "H", "H", "H", "H", "H", "H", "H", "H", "H", "H", "Si", "Si", "Si", "Si", "Si", "Si", "Si", "Si", "Si", "Si", "Si", "Si", "Si", "Si", "Si", "Si", "Si", "Si", "Si", "Si", "Si", "Si", "Si", "Si", "Si", "Si", "Si", "Si", "Si", "Si", "Si", "Si", "Si", "Si", "Si", "Si", "Si", "Si", "Si", "Si", "H", "F", "F", "H"], "positions": [[5.436, 5.436, 2.928], [8.154, 8.154, 2.928], [5.436, 0.0, 2.928], [8.154, 2.718, 2.928], [0.0, 5.436, 2.928], [2.718, 8.154, 2.928], [0.0, 0.0, 2.928], [2.718, 2.718, 2.928], [9.513, 6.795, 4.287], [1.359, 9.513, 4.287], [9.513, 1.359, 4.287], [1.359, 4.077, 4.287], [4.077, 6.795, 4.287], [6.795, 9.513, 4.287], [4.077, 1.359, 4.287], [6.795, 4.077, 4.287], [4.622, 4.638, 2.007], [6.25, 6.233, 2.007], [7.356, 7.339, 2.007], [8.951, 8.968, 2.007], [4.644, 10.056, 2.0], [6.227, 0.815, 2.0], [7.338, 1.927, 2.0], [8.969, 3.509, 2.0], [0.791, 6.251, 2.0], [10.08, 4.62, 2.0], [3.533, 8.945, 2.0], [1.903, 7.362, 2.0], [0.814, 0.798, 2.007], [10.057, 10.074, 2.007], [1.92, 1.904, 2.007], [3.515, 3.532, 2.007], [8.163, 5.425, 5.646], [0.037, 8.125, 5.641], [8.134, 0.021, 5.643], [10.835, 2.747, 5.641], [2.709, 5.446, 5.646], [5.402, 8.191, 5.645], [2.737, 10.85, 5.643], [5.469, 2.68, 5.645], [1.38, 6.791, 7.082], [4.075, 9.528, 7.099], [1.341, 1.356, 6.904], [4.087, 4.055, 6.922], [6.784, 6.816, 6.922], [9.53, 9.514, 6.904], [6.796, 1.344, 7.098], [9.492, 4.081, 7.083], [0.0, 5.436, 8.458], [2.729, 8.148, 8.497], [-0.001, -0.001, 8.239], [2.727, 2.677, 8.227], [5.435, 5.436, 8.253], [8.143, 8.194, 8.228], [5.435, 10.872, 8.522], [8.141, 2.724, 8.498], [4.228, 6.807, 9.785], [6.843, 9.4, 9.761], [4.029, 1.475, 9.761], [6.642, 4.065, 9.784], [9.464, 6.885, 9.708], [1.295, 9.587, 9.73], [9.576, 1.284, 9.729], [1.409, 3.988, 9.707], [3.471, 4.731, 10.5], [5.885, 7.752, 11.195], [2.248, 0.49, 10.95], [4.987, 3.121, 11.197], [7.4, 6.142, 10.496], [10.342, 8.699, 10.929], [8.624, 10.383, 10.951], [0.529, 2.173, 10.927], [8.292, -0.126, 12.357], [10.753, 8.26, 12.432], [0.115, 2.614, 12.428], [2.58, 10.998, 12.356]], "held_atoms": [0, 1, 2, 3, 4, 5, 6, 7, 8, 9, 10, 11, 12, 13, 14, 15, 16, 17, 18, 19, 20, 21, 22, 23, 24, 25, 26, 27, 28, 29, 30, 31], "kicked_atoms": [73], "direction_of_the_kick": [0, 0, 1], "moves_of_over_0.2_Å_by_the_end_of_the_trial_at_6.825_eV": {"Si 60": [0.07, 0.08, 0.22], "Si 61": [-0.07, -0.08, 0.21], "Si 69": [0.03, -0.05, 0.5], "F 73": [-0.33, 0.33, 2.97]}}, "run_times": ["r²SCAN relaxation in VASP (76 atoms): 272 s on 32 vCPUs (AMD EPYC).", "single point in VASP (r²SCAN), 7 runs (75 to 76 atoms): 69 to 269 s each on 32 vCPUs (AMD EPYC, Intel Xeon).", "single points of a free atom or molecule in VASP, in several spin states (r²SCAN) (1 atoms): 45 s on 16 vCPUs (AMD EPYC).", "a leg of a r²SCAN trajectory in VASP, 4 runs (76 atoms): 2,422 to 4,585 s each on 32 vCPUs (AMD EPYC, Intel Xeon).", "single points in VASP (r²SCAN, r²SCAN+rVV10, PBEsol, RPBE), 2 runs (75 to 76 atoms): 151 to 277 s each on 32 vCPUs (AMD EPYC, Intel Xeon).", "single points of a free atom or molecule in VASP, in several spin states (r²SCAN, r²SCAN+rVV10, PBEsol, RPBE) (1 atoms): 59 s on 16 vCPUs (AMD EPYC).", "r²SCAN single point in VASP, with Bader's charges by critic2 (76 atoms): 137 s on 32 vCPUs (AMD EPYC).", "single points in VASP (r²SCAN, HSE06), 2 runs (75 to 76 atoms): 566 to 767 s each on 32 vCPUs (AMD EPYC).", "single points of a free atom or molecule in VASP, in several spin states (r²SCAN, HSE06) (1 atoms): 47 s on 16 vCPUs (AMD EPYC)."]}